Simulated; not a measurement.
{"formula": "C8H9Cl2NO4", "space_group": "P-1", "property": "effective masses", "method": {"name": "r²SCAN+rVV10 without spin–orbit coupling or phonons, as the bare bands' conductivity masses, averaged over each edge's carriers at 300 K", "program": "The DFT code and BoltzTraP2 26.3.1"}, "notes": ["A carrier's mass is the harmonic mean over directions.", "The distance to the next band is the least at one k-point, among the states within 0.1 eV of the edge.", "Values are capped at 50 mₑ. A heavier mass is only rough, and the interpolation's noise can make it far too light.", "Coordinates of k are in the reciprocal axes of the conventional cell."], "caution": "The crystal's structure or ground state is in some doubt; see the notes after the results.", "structure": {"cell": {"a": 6.882, "b": 7.011, "c": 10.304, "alpha": 99.49, "beta": 95.47, "gamma": 89.68}, "sites": [["C", "2i", 0.0163, 0.2522, 0.0357], ["C", "2i", 0.0168, 0.2943, 0.7617], ["C", "2i", 0.1529, 0.8063, 0.0485], ["C", "2i", 0.1551, 0.7813, 0.1951], ["C", "2i", 0.174, 0.3523, 0.8496], ["C", "2i", 0.1785, 0.3351, 0.9934], ["C", "2i", 0.3901, 0.7929, 0.6387], ["C", "2i", 0.4456, 0.249, 0.4491], ["H", "2i", 0.2994, 0.6651, 0.6359], ["H", "2i", 0.2969, 0.9086, 0.6103], ["H", "2i", 0.3518, 0.1218, 0.4415], ["H", "2i", 0.366, 0.8741, 0.8454], ["H", "2i", 0.356, 0.3678, 0.4214], ["H", "2i", 0.4292, 0.4562, 0.8915], ["H", "2i", 0.4354, 0.2442, 0.1888], ["H", "2i", 0.4521, 0.0153, 0.2115], ["H", "2i", 0.495, 0.7113, 0.4482], ["O", "2i", 0.3032, 0.83, 0.2685], ["O", "2i", 0.3022, 0.8768, 0.0162], ["O", "2i", 0.3296, 0.3981, 0.0648], ["O", "2i", 0.3316, 0.4267, 0.8143], ["N", "2i", 0.4702, 0.8562, 0.7785], ["Cl", "2i", 0.0246, 0.2217, 0.1995], ["Cl", "2i", 0.0167, 0.314, 0.5975]], "relaxed_in": "r²SCAN+rVV10", "starting_structure": "a measured one from the Crystallography Open Database"}, "values": {"electron_mass_mₑ": 6.3, "electron_masses_by_direction_mₑ": {"at 8° from a": 2.4, "at 9° from b": 19, "at 2° from the normal to the ab plane": "over 50"}, "electron_density_of_states_mass_mₑ": 7.1, "effective_density_of_conduction_states_at_300_K_per_cm3": 4.8e+20, "conduction_bottom_at": "near k = (0, 0.48, −0.32)", "distance_to_the_next_conduction_band_eV": 0.01, "hole_mass_mₑ": 10, "hole_masses_by_direction_mₑ": {"at 16° from a": 8.0, "at 16° from [1−11]": 9.6, "at 7° from [011]": 17}, "hole_density_of_states_mass_mₑ": 10, "effective_density_of_valence_states_at_300_K_per_cm3": 8e+20, "valence_top_at": "zone-boundary point k = (0, 0.5, 0)", "distance_to_the_next_valence_band_eV": 0.0}, "ground_state": {"method": "r²SCAN+rVV10", "program": "dft", "energy_above_hull_meV_per_atom": 258, "magnetic_order": "none"}, "notes_on_the_results": {"notes": ["Electrons, whose edge lies at a point near k = (0, 0.48, −0.32): 2.40 mₑ at 8° from a, 18.6 at 9° from b and 140 at 2° from the normal to the ab plane, with a harmonic mean of 6.28. Their density-of-states mass, with all bands and valleys, is 7.14 mₑ. At the edge's own wavevector, the next band lies 0.15 eV higher. Among the states within 0.1 eV of the edge, that vertical distance falls to about 0.01 eV.", "The valence band comes within 0.02 eV of its top at a point near k = (0, 0.48, −0.32) too.", "The remaining notes are on the crystal's structure and ground state.", "Its volume ends 7% smaller than in the measured structure from which it began. The calculation leaves out thermal and zero-point expansion.", "In our tests on crystals of molecules, so narrow a gap in r²SCAN+rVV10 was typically 25 to 40% narrower than HSE06's, which may itself be too narrow."], "on_the_method": {"known_error": "We have no test on crystals of molecules or on bands as narrow as its electrons' and holes', whose masses depend strongly on the functional, and whose real carriers often hop as small polarons."}}, "run_times": {"this_property": ["r²SCAN+rVV10 single point with band energies, 4 runs (48 atoms, 24 k-points): from 17 s (bands at 61 k-points) to 61 s (bands at 320 k-points) on 16 vCPUs (Intel Xeon), summing to 2.7 min.", "BoltzTraP2, band interpolation and Boltzmann transport (48 atoms, 4 bands, 316 irreducible k-points): 2 s on 4 vCPUs (AMD EPYC).", "Together these used 43 vCPU-minutes."]}}